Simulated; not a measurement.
{"formula": "IrAs3", "space_group": "Im-3", "property": "relaxed structure and ground state", "method": {"name": "optB88-vdW", "program": "VASP 6.6.1", "in_general": "The crystal is relaxed with density functional theory in VASP, a plane-wave PAW code, using optB88-vdW, a nonlocal van der Waals functional, with spin. DFT starts from a learned potential's guess (PET-MAD or PET-OMat) where that lies near the starting structure, and from the starting structure too where the guess goes far. A few collinear magnetic orders are tried wherever a moment survives, and the relaxation keeps the starting symmetry unless such an order lowers it. All this is at 0 K, for perfectly ordered crystals, without zero-point energy, spin–orbit coupling or a Hubbard U. VASP gives the energies, forces and stresses, and our own optimiser moves the atoms and the cell, with the stress corrected for the finite cutoff."}, "values": {"volume_Å3_per_atom": 19.87, "density_g_per_cm3": 8.71, "formation_energy_eV_per_atom": -0.385, "band_gap_eV": 0.0, "magnetic_order": "none"}, "structure": {"cell": {"a": 8.598}, "sites": [["Ir", "8c", 0.25, 0.25, 0.25], ["As", "24g", 0, 0.1455, 0.3476]], "relaxed_in": "optB88-vdW", "starting_structure": "a measured one from the Crystallography Open Database", "before_relaxation": {"space_group": "Im-3", "cell": {"a": 8.467}, "sites": [["Ir", "8c", 0.25, 0.25, 0.25], ["As", "24g", 0, 0.1454, 0.3477]]}}, "measured": ["Measured at an unlisted temperature: a = 8.467 Å (Acta Chemica Scandinavica A 28, 99, 1974; COD 9016517). The relaxed volume is 4.7% larger. In the measured cell, the relaxed fractional coordinates put every atom within 0.01 Å of its measured place."], "notes_on_the_results": {"notes": ["Relaxed IrAs₃: space group Im-3, 16 atoms in the primitive cell, 19.87 Å³ per atom, 8.71 g/cm³", "Neighbours: Ir has 6 As at 2.48 Å [IrAs₆ octahedron, angles 84 to 96°]. As has 2 Ir at 2.48 Å and 2 As at 2.50 and 2.62 Å.", "Formation energy: −0.385 eV per atom, from fcc Ir (space group Fm-3m) and grey As (space group R-3m).", "Magnetism: no moments survive from a start with parallel spins.", "Band gap (optB88-vdW): none, or under 0.05 eV, as the valence and conduction bands touch or nearly do. The density of states at the Fermi level, averaged over about 0.1 eV, is under 0.02 per eV per atom."]}, "run_times": {"this_calculation": ["VASP, optB88-vdW single point, 2 runs (16 atoms): 55 s (3×3×3 k-mesh, spin-polarised, light settings) and 2.2 min (6×6×6 k-mesh) on 32 vCPUs (AMD EPYC).", "The learned potential PET-OMat, finite-difference Hessian to precondition DFT's relaxation (16 atoms): 6 s on 4 vCPUs (AMD EPYC).", "VASP, optB88-vdW relaxation (16 atoms, 4×4×4 k-mesh, 5 steps): 4.1 min on 32 vCPUs (AMD EPYC).", "VASP, optB88-vdW single point with band energies (16 atoms, 6×6×6 k-mesh, bands at 126 k-points): 5.0 min on 32 vCPUs (Intel Xeon).", "Together these used 6.5 vCPU-hours."]}}